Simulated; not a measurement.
{"formula": "Mg3Ag", "space_group": "P6_3cm", "property": "orbital make-up of the electronic states", "method": {"name": "r²SCAN, with Löwdin's projections of the states", "program": "our DFT code", "known_error": "In our tests on 61 crystals, our DFT code and VASP agreed within 0.05 eV on a centre and 1 point on a share nine times in ten, but another choice of orbitals often changes a share by 10 to 60% of itself, and typically moves a centre by 0.1 eV, or by 0.3 for an early metal's d and 0.7 for a metal's p."}, "notes": ["Our DFT code projects the states on free atoms' orbitals, made orthogonal by Löwdin's method, and our own script averages over energy, so counts and shares are approximate.", "A shell's centre is the mean energy of the middle 80% of its filled states, over all its element's atoms, and its marks are the means around their 10% and 90% points. Its count includes its share of the bonds, so a formally empty shell has one too.", "Energies are from the Fermi level, and states are counted down to −12 eV. A shell may have gaps between its marks, so its centre is a mean and needn't be a level. Weight in a distant band can pull a mark far out, and the centre too.", "Densities of states are of both spins, and are converged to about 5%, except beside narrow peaks and in dips. Those at the Fermi level are averaged over about 0.1 eV, so beside a steep edge they take in its tail."], "caution": "Some of these results are doubtful; see the notes after them.", "values": {"filled_shells": {"Ag 4d": {"electrons_per_atom": 9.9, "centre_eV": -5.49, "lower_mark_eV": -5.7, "upper_mark_eV": -5.2}}, "states_at_the_fermi_level_per_eV_per_atom": 0.3, "mean_states_per_eV_per_atom_in_ranges_from_the_fermi_level": {"−1.5 to 0 eV": 0.37, "−0.3 to 0 eV": 0.3, "0 to 0.3 eV": 0.28, "0 to 1.5 eV": 0.28}, "shares_at_the_fermi_level_percent": {"Ag 4d": 2, "the rest": 98}, "states_at_the_fermi_level_per_eV_per_atom_of_its_element": {"Ag 4d": 0.019}}, "structure": {"cell": {"a": 8.165, "c": 8.575}, "sites": [["Mg", "2a", 0, 0, 0], ["Mg", "4b", "1/3", "2/3", 0.1322], ["Mg", "6c", 0.2814, 0, 0.2467], ["Mg", "6c", 0.3741, 0, 0.9053], ["Ag", "6c", 0.3289, 0, 0.5754]], "relaxed_in": "r²SCAN", "starting_structure": "a calculated one from the Alexandria database"}, "ground_state": {"method": "r²SCAN", "program": "our DFT code", "energy_above_hull_meV_per_atom": 5, "magnetic_order": "none"}, "notes_on_the_results": {"notes": ["Within 1.5 eV of the Fermi level the density of states, per eV and atom and averaged over about 0.1 eV, is highest (0.47) at −0.40 eV. Within 1.5 eV of the Fermi level it is lowest (0.22) at +0.65 eV.", "The rest of the states lies in shells that aren't named, such as most elements' outer s, or in no orbital, as between the atoms. At the Fermi level it is so large that the named shells are a poor description. Most metals' empty p shells aren't projected on, so their neighbours' counts and shares take in part of that weight."]}, "run_times": {"this_property": ["Our DFT code, r²SCAN single point with density of states (24 atoms, 100 k-points, 800-point k-mesh for the density of states): 58 s on 16 vCPUs (AMD EPYC)."]}}